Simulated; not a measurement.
{"formula": "Zr3NbRu2", "space_group": "P4/mmm", "property": "electric field gradients and quadrupole couplings", "method": {"name": "r²SCAN", "program": "dft", "known_error": "In our tests on 74 crystals, 83 quadrupole couplings of various elements lay typically 10% from the measured ones, and within 25% four times in five, though small ones can be far off."}, "notes": ["The gradients are for atoms at rest. Vzz is the tensor's principal value of largest size. A coupling is the size of eQVzz/h, for the isotope's tabulated quadrupole moment Q (Stone, IAEA, INDC(NDS)-0833, 2021). A site's number counts its element's sites in the structure's order."], "caution": "Some of these results are doubtful; see the notes after them.", "structure": {"cell": {"a": 3.265, "c": 10.307}, "sites": [["Zr", "1a", 0, 0, 0], ["Zr", "2g", 0, 0, 0.3162], ["Nb", "1d", 0.5, 0.5, 0.5], ["Ru", "2h", 0.5, 0.5, 0.1574]], "relaxed_in": "r²SCAN", "starting_structure": "a calculated one from the Alexandria database"}, "values": {"sites": {"Zr1": {"Vzz_1e21_V_per_m2": 0.24, "asymmetry": 0.0, "isotope": "91Zr", "quadrupole_coupling_size_MHz": 1.02, "highest_NQR_line_MHz": 0.307}, "Zr2": {"Vzz_1e21_V_per_m2": 0.07, "asymmetry": 0.0, "isotope": "91Zr", "quadrupole_coupling_size_MHz": 0.279, "highest_NQR_line_MHz": 0.084}, "Nb": {"Vzz_1e21_V_per_m2": 4.7, "asymmetry": 0.0, "Vzz_axis": "along c", "isotope": "93Nb", "quadrupole_coupling_size_MHz": 36.3, "highest_NQR_line_MHz": 6.06}, "Ru": {"Vzz_1e21_V_per_m2": -1.4, "asymmetry": 0.0, "isotope": "101Ru", "quadrupole_coupling_size_MHz": 15.6, "highest_NQR_line_MHz": 4.68}}}, "ground_state": {"method": "r²SCAN", "program": "dft", "energy_above_hull_meV_per_atom": 48, "magnetic_order": "none"}, "notes_on_the_results": {"notes": ["By Löwdin's projections, Nb's d orbitals hold 4.43 electrons, and dxy + dx²−y² − (dxz + dyz)/2 − dz² is −0.06, with z along the axis of Vzz. These counts move charge from anions to cations, so they compare only between sites with like neighbours, and to about 0.03 electron. A positive imbalance makes Vzz more positive, but uneven p orbitals, which aren't counted, often outweigh it.", "At Zr1, Zr2 and Ru, a coarser mesh of k-points may change the gradient by up to a quarter, or by 0.04 × 10²¹ V/m² where it is small."]}, "run_times": {"this_property": ["r²SCAN single point with electric field gradients (6 atoms, 3,528 k-points): 10 s on 16 vCPUs (AMD EPYC).", "r²SCAN single point with electric field gradients (6 atoms, 1,800 k-points): 19 s on 4 vCPUs (AMD EPYC).", "r²SCAN single point (6 atoms, 768 k-points): 15 s on 4 vCPUs (AMD EPYC).", "Together these used 4.9 vCPU-minutes."]}}